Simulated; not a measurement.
{"formula": "Na3Cu3As2", "space_group": "R-3m", "property": "electric field gradients and quadrupole couplings", "method": {"name": "r²SCAN", "program": "dft", "known_error": "In our tests on 74 crystals, 83 quadrupole couplings of various elements lay typically 10% from the measured ones, and within 25% four times in five, though small ones can be far off."}, "notes": ["The gradients are for atoms at rest. Vzz is the tensor's principal value of largest size. A coupling is the size of eQVzz/h, for the isotope's tabulated quadrupole moment Q (Stone, IAEA, INDC(NDS)-0833, 2021). A site's number counts its element's sites in the structure's order."], "caution": "The crystal's structure or ground state is in some doubt; see the notes after the results.", "structure": {"cell": {"a": 5.209, "c": 19.732}, "sites": [["Na", "3a", 0, 0, 0], ["Na", "6c", 0, 0, 0.4104], ["Cu", "9d", 0.5, 0, 0.5], ["As", "6c", 0, 0, 0.2581]], "relaxed_in": "r²SCAN", "starting_structure": "a guess, made by putting other elements into another crystal's structure, and relaxing or resizing it with learned potentials"}, "values": {"sites": {"Na1": {"Vzz_1e21_V_per_m2": -0.118, "asymmetry": 0.0, "isotope": "23Na", "quadrupole_coupling_size_MHz": 0.297, "highest_NQR_line_MHz": 0.149}, "Na2": {"Vzz_1e21_V_per_m2": 0.49, "asymmetry": 0.0, "isotope": "23Na", "quadrupole_coupling_size_MHz": 1.22, "highest_NQR_line_MHz": 0.61}, "Cu": {"Vzz_1e21_V_per_m2": -7.63, "asymmetry": 0.22, "Vzz_axis": "towards a neighbouring As", "isotope": "63Cu", "quadrupole_coupling_size_MHz": 40.6, "highest_NQR_line_MHz": 20.5}, "As": {"Vzz_1e21_V_per_m2": 0.68, "asymmetry": 0.0, "isotope": "75As", "quadrupole_coupling_size_MHz": 5.09, "highest_NQR_line_MHz": 2.54}}}, "ground_state": {"method": "r²SCAN", "program": "dft", "energy_above_hull_meV_per_atom": 0, "magnetic_order": "none"}, "notes_on_the_results": {"notes": ["By Löwdin's projections, Cu's d orbitals hold 9.80 electrons, and dxy + dx²−y² − (dxz + dyz)/2 − dz² is +0.10, with z along the axis of Vzz. These counts move charge from anions to cations, so they compare only between sites with like neighbours, and to about 0.03 electron. A positive imbalance makes Vzz more positive, but uneven p orbitals, which aren't counted, often outweigh it.", "The remaining notes are on the crystal's structure and ground state.", "In r²SCAN, a gap as narrow as this crystal's is often half the real one, or less."]}, "run_times": {"this_property": ["r²SCAN single point with electric field gradients (8 atoms, 245 k-points): 12 s on 4 vCPUs (Intel Xeon).", "r²SCAN single point (8 atoms, 245 k-points): 14 s on 4 vCPUs (Intel Xeon).", "Together these used 1.7 vCPU-minutes."]}}